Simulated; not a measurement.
{"material": "amorphous Ge₀.₇Zr₀.₃O₂ on monolayer WS₂", "family": "amorphous insulators on monolayer channels", "design": {"channel": "WS2", "host": "Ge", "guest": "Zr", "share": 0.3, "nitrogen": 0}, "what": "one periodic stack of amorphous Ge₀.₇Zr₀.₃O₂ and monolayer WS₂, with two interfaces", "formula": "W12Zr12Ge28H8O84S24", "method": "A stack is periodic, with one perfect trigonal prismatic sheet of 12 formula units between the two faces of a film of the insulator. The film was melted and quenched alone by the learned potential PET-MAD, with every mass set to 25 u, and four hydrogens on each face, which extra anions balance (two H₂O in an oxide). Restraints kept it within 21 Å, the anions apart, and each hydrogen on an anion near its face. That potential, with D3's dispersion, laid the sheet on the film and set the stack's height. Then r²SCAN+rVV10 relaxed its atoms for up to about eight steps at Γ, and r²SCAN at one other k-point lined up the sheet and the film's middle by the potentials at their atoms. The insulator's edges are medians over 6 cells of the glass alone, which PET-MAD quenched and r²SCAN relaxed. They are from PBE0 with 1/ε∞ of exact exchange, in one snapshot of PET-MAD's zero-point and 300 K vibrations. The sheet is cut from the 2H crystal, as r²SCAN+rVV10 relaxes that. Its edges are the free sheet's in HSE06, each moved as spin–orbit coupling moves r²SCAN's. The code is our DFT code, but for the crystal, the spin–orbit shifts and the glass's ε∞, which are VASP's.", "check_against_measurements": {"summary": "This method failed its check, against 20 barriers for holes by photoemission on MoS₂ and WS₂ of one or more layers. A change of insulator was 1.31 eV off (root mean square), where 0.5 was allowed and predicting no change gives 1.28. The values were 1.0 eV off, and the worst, one each of TiO₂ and ZnO, 2.5 eV. Three changes of channel on silica were 0.95 eV off, against 0.57. Six conduction edges by internal photoemission were from 0.4 eV too low to 1.4 eV too high. These figures are from before hydrogen was tethered to the anions in the melt. The channel's gap, which the barrier for electrons subtracts, is unchecked, as are the density, the permittivity and the bonds.", "properties": {}}, "caveats": ["The barriers rest on the dipoles of the film's faces, which the potential and the assumed amount of hydrogen set, and the standard errors leave that out. The potential feels no long-range field, and nothing keeps a film unpolarised. So a stack's barriers are for the film's middle, between faces whose own can differ by 2 eV. An insulator that is grown on a sheet may meet it quite differently, and its screening of the sheet's gap isn't included.", "A stack has a gap if r²SCAN gives it over 0.3 eV at its one k-point. The others are averaged in, and the mean is unsound if they are the majority.", "By our own rule, a cell is partly crystallised if its cations' strongest Bragg peak is over half a perfect crystal's. Glassy ones have 0.15 to 0.4 of it, and some lie between.", "The hybrid's gaps of these glasses can miss those of real films by about 2 eV either way. Silica's is 9.9 eV against a measured 8.9 (Afanas'ev and Stesmans, 2000).", "The quick quench leaves defects in some films, such as molecules of water, or silicon with under four anions."], "this_stack": {"electron_barrier_ev": 0.738, "hole_barrier_ev": 3.517, "r2scan_gap_at_one_k_point_ev": 2.45}, "mean_of_all_stacks": {"electron_barrier_ev": 0.662, "hole_barrier_ev": 3.59, "percent_with_a_gap": 100.0}, "partly_crystallised": false, "strongest_bragg_peak_of_the_cations": 0.218, "closest_pair_across_without_hydrogen": {"atoms": "S–O", "angstrom": 2.91}, "hydrogens_on_no_anion": 0, "quench_ps": 15.0, "structure_from_learned_potential": {"lattice_angstrom": [[10.97, 0.0, 0.0], [-5.485, 9.5, 0.0], [0.0, 0.0, 26.828]], "sites_fractional": [["W", 0.1687, 0.6734, 0.0504], ["S", 0.8349, 0.341, 0.9932], ["S", 0.8344, 0.3401, 0.1087], ["W", 0.3342, 0.0056, 0.0494], ["S", 0.0018, 0.6732, 0.992], ["S", 0.0021, 0.6742, 0.1084], ["W", 0.1679, 0.1726, 0.0501], ["S", 0.8339, 0.8404, 0.9925], ["S", 0.8343, 0.8391, 0.1081], ["W", 0.3348, 0.5062, 0.0504], ["S", 0.9996, 0.172, 0.9931], ["S", 0.0017, 0.1727, 0.1088], ["W", 0.5008, 0.8392, 0.0507], ["S", 0.1672, 0.5052, 0.9924], ["S", 0.168, 0.5069, 0.1088], ["W", 0.5011, 0.3392, 0.0497], ["S", 0.1671, 0.0064, 0.9913], ["S", 0.1687, 0.0067, 0.1078], ["W", 0.6672, 0.6725, 0.0502], ["S", 0.3342, 0.3395, 0.9918], ["S", 0.3349, 0.3389, 0.1082], ["W", 0.8336, 0.0063, 0.0509], ["S", 0.5011, 0.6728, 0.992], ["S", 0.5016, 0.6726, 0.1087], ["W", 0.6674, 0.1728, 0.0505], ["S", 0.335, 0.8387, 0.9917], ["S", 0.334, 0.8405, 0.1086], ["W", 0.8353, 0.5071, 0.0503], ["S", 0.5024, 0.1733, 0.9915], ["S", 0.4997, 0.1724, 0.1078], ["W", 0.002, 0.8402, 0.05], ["S", 0.6686, 0.5066, 0.9918], ["S", 0.6688, 0.506, 0.1076], ["W", 0.0012, 0.3396, 0.0508], ["S", 0.6678, 0.0062, 0.9927], ["S", 0.6673, 0.0068, 0.109], ["Zr", 0.6996, 0.5899, 0.5014], ["O", 0.4733, 0.1179, 0.6723], ["Ge", 0.9582, 0.8445, 0.2674], ["O", 0.5929, 0.3899, 0.5467], ["O", 0.69, 0.3261, 0.8237], ["O", 0.8204, 0.4142, 0.6553], ["O", 0.6897, 0.2258, 0.7244], ["O", 0.7262, 0.4751, 0.7407], ["O", 0.341, 0.1225, 0.5839], ["O", 0.8479, 0.8408, 0.7582], ["Zr", 0.1625, 0.7422, 0.3126], ["Ge", 0.3018, 0.5375, 0.5714], ["Ge", 0.6165, 0.2032, 0.365], ["O", 0.33, 0.9272, 0.3535], ["Ge", 0.9614, 0.2169, 0.8619], ["O", 0.1898, 0.6838, 0.8851], ["Ge", 0.477, 0.3031, 0.4398], ["Ge", 0.3827, 0.5852, 0.3271], ["Zr", 0.8039, 0.8436, 0.831], ["Ge", 0.5379, 0.4524, 0.5973], ["O", 0.8585, 0.1646, 0.6494], ["Ge", 0.3212, 0.0928, 0.799], ["Ge", 0.0826, 0.4039, 0.3486], ["O", 0.1614, 0.1347, 0.3571], ["O", 0.9004, 0.6477, 0.495], ["O", 0.6471, 0.4447, 0.4472], ["O", 0.6494, 0.7277, 0.672], ["O", 0.7341, 0.6256, 0.8146], ["Ge", 0.7964, 0.5078, 0.8115], ["O", 0.6607, 0.4654, 0.2961], ["Zr", 0.3241, 0.3609, 0.7235], ["Ge", 0.5861, 0.2233, 0.7734], ["Ge", 0.9835, 0.0787, 0.3472], ["Ge", 0.1652, 0.4884, 0.6714], ["O", 0.9575, 0.2239, 0.3422], ["O", 0.0305, 0.8967, 0.2074], ["O", 0.4706, 0.2368, 0.3783], ["O", 0.2576, 0.1948, 0.6769], ["O", 0.3836, 0.2303, 0.2684], ["O", 0.3312, 0.7117, 0.3386], ["Ge", 0.0493, 0.7498, 0.4589], ["O", 0.7722, 0.3547, 0.3735], ["O", 0.9084, 0.5525, 0.8672], ["Zr", 0.3002, 0.0961, 0.3258], ["Ge", 0.0427, 0.229, 0.5362], ["O", 0.9246, 0.8147, 0.8811], ["Ge", 0.9489, 0.9629, 0.4576], ["O", 0.3404, 0.6398, 0.5139], ["Ge", 0.2649, 0.2989, 0.8494], ["Ge", 0.7658, 0.1096, 0.5944], ["O", 0.8693, 0.2009, 0.5426], ["O", 0.299, 0.1585, 0.8562], ["O", 0.407, 0.4679, 0.8621], ["O", 0.2985, 0.6084, 0.8032], ["O", 0.4499, 0.5668, 0.3837], ["O", 0.9026, 0.6898, 0.694], ["O", 0.595, 0.8459, 0.3584], ["O", 0.0279, 0.127, 0.4845], ["O", 0.9167, 0.9642, 0.297], ["Ge", 0.4596, 0.8812, 0.3758], ["Ge", 0.4507, 0.6016, 0.8163], ["O", 0.5669, 0.1651, 0.3019], ["O", 0.5482, 0.4657, 0.2107], ["Ge", 0.5644, 0.297, 0.2627], ["O", 0.1656, 0.9667, 0.7733], ["Zr", 0.0413, 0.8948, 0.7122], ["O", 0.9465, 0.6898, 0.2981], ["Zr", 0.6527, 0.7491, 0.4074], ["O", 0.8368, 0.2082, 0.905], ["O", 0.1897, 0.769, 0.4942], ["Ge", 0.0173, 0.1614, 0.6526], ["Ge", 0.6318, 0.5901, 0.2604], ["Zr", 0.4967, 0.1457, 0.5441], ["O", 0.6562, 0.2884, 0.2111], ["O", 0.5008, 0.6258, 0.2784], ["O", 0.4357, 0.2516, 0.7615], ["O", 0.7001, 0.9275, 0.5874], ["O", 0.1832, 0.3956, 0.5204], ["O", 0.1057, 0.3088, 0.6922], ["O", 0.0261, 0.5192, 0.3273], ["O", 0.7788, 0.7354, 0.2403], ["O", 0.8804, 0.9742, 0.3986], ["O", 0.586, 0.057, 0.3979], ["O", 0.3309, 0.5346, 0.693], ["Zr", 0.1099, 0.5694, 0.825], ["Zr", 0.8471, 0.5583, 0.357], ["O", 0.9601, 0.5732, 0.7756], ["O", 0.5938, 0.7611, 0.8338], ["O", 0.6512, 0.1807, 0.6004], ["O", 0.2262, 0.4353, 0.3091], ["O", 0.4573, 0.1632, 0.4751], ["O", 0.148, 0.9235, 0.2931], ["O", 0.1249, 0.2597, 0.89], ["Ge", 0.3135, 0.0881, 0.6481], ["O", 0.5458, 0.6173, 0.4691], ["O", 0.1858, 0.9179, 0.6626], ["O", 0.9717, 0.0017, 0.6777], ["O", 0.157, 0.4501, 0.4084], ["O", 0.6481, 0.6377, 0.5781], ["O", 0.4624, 0.0587, 0.8009], ["Zr", 0.7029, 0.6516, 0.7306], ["O", 0.2138, 0.7259, 0.2451], ["O", 0.8913, 0.0509, 0.8364], ["O", 0.027, 0.6813, 0.3985], ["Ge", 0.645, 0.2705, 0.6642], ["O", 0.0056, 0.3652, 0.8259], ["O", 0.0794, 0.1693, 0.5916], ["O", 0.4193, 0.789, 0.4353], ["O", 0.7872, 0.817, 0.4754], ["Ge", 0.6058, 0.7582, 0.6133], ["O", 0.7524, 0.6676, 0.3743], ["O", 0.1491, 0.492, 0.6065], ["O", 0.0791, 0.5632, 0.7005], ["O", 0.4983, 0.541, 0.7609], ["O", 0.083, 0.9233, 0.4523], ["O", 0.4288, 0.698, 0.6036], ["O", 0.3383, 0.3301, 0.4506], ["O", 0.5609, 0.3916, 0.6547], ["O", 0.4673, 0.9519, 0.5306], ["O", 0.3691, 0.4254, 0.5897], ["Ge", 0.3623, 0.806, 0.4953], ["Ge", 0.9011, 0.5282, 0.7071], ["Zr", 0.323, 0.5001, 0.4513], ["O", 0.2187, 0.2947, 0.7865], ["H", 0.4488, 0.4338, 0.2089], ["H", 0.6621, 0.3565, 0.187], ["H", 0.9517, 0.8618, 0.1847], ["H", 0.2262, 0.657, 0.2273], ["H", 0.1369, 0.6925, 0.912], ["H", 0.7932, 0.2586, 0.8911], ["H", 0.0014, 0.8936, 0.8977], ["H", 0.9214, 0.6431, 0.8791]]}, "structure_after_r2scan": {"lattice_angstrom": [[10.97, 0.0, 0.0], [-5.485, 9.5, 0.0], [0.0, 0.0, 26.828]], "sites_fractional": [["W", 0.1645, 0.6871, 0.0499], ["S", 0.8309, 0.3546, 0.992], ["S", 0.8306, 0.3546, 0.1085], ["W", 0.3304, 0.0203, 0.0494], ["S", 0.9984, 0.6877, 0.9912], ["S", 0.9977, 0.6876, 0.1082], ["W", 0.1639, 0.187, 0.05], ["S", 0.8299, 0.8551, 0.9918], ["S", 0.8304, 0.853, 0.1083], ["W", 0.3309, 0.5204, 0.05], ["S", 0.9958, 0.186, 0.9927], ["S", 0.9978, 0.1872, 0.1091], ["W", 0.4972, 0.8536, 0.0504], ["S", 0.1635, 0.5189, 0.9917], ["S", 0.1646, 0.5209, 0.1087], ["W", 0.4978, 0.354, 0.0494], ["S", 0.1638, 0.021, 0.9908], ["S", 0.1648, 0.0208, 0.108], ["W", 0.6637, 0.6868, 0.0498], ["S", 0.3305, 0.3536, 0.9913], ["S", 0.3313, 0.3537, 0.1083], ["W", 0.8298, 0.0207, 0.0508], ["S", 0.497, 0.6873, 0.9914], ["S", 0.4974, 0.6865, 0.1087], ["W", 0.6637, 0.1871, 0.0501], ["S", 0.3316, 0.8537, 0.9914], ["S", 0.3302, 0.8542, 0.1085], ["W", 0.8312, 0.5211, 0.0496], ["S", 0.4979, 0.1871, 0.991], ["S", 0.4959, 0.1867, 0.1079], ["W", 0.9979, 0.8545, 0.0496], ["S", 0.6645, 0.5211, 0.9908], ["S", 0.6652, 0.5206, 0.1077], ["W", 0.9971, 0.3536, 0.0505], ["S", 0.6632, 0.0196, 0.9921], ["S", 0.663, 0.0209, 0.1092], ["Zr", 0.7039, 0.5852, 0.4994], ["O", 0.4727, 0.1219, 0.6723], ["Ge", 0.9541, 0.8357, 0.2687], ["O", 0.5992, 0.3858, 0.5458], ["O", 0.6898, 0.321, 0.8228], ["O", 0.8266, 0.4088, 0.656], ["O", 0.6883, 0.2175, 0.724], ["O", 0.7275, 0.4704, 0.7397], ["O", 0.344, 0.1243, 0.5832], ["O", 0.8467, 0.8358, 0.7587], ["Zr", 0.1592, 0.7334, 0.3149], ["Ge", 0.3062, 0.5336, 0.5703], ["Ge", 0.613, 0.1966, 0.3642], ["O", 0.3304, 0.9215, 0.3535], ["Ge", 0.9606, 0.2113, 0.8628], ["O", 0.1914, 0.6748, 0.8853], ["Ge", 0.4742, 0.2954, 0.44], ["Ge", 0.3797, 0.5782, 0.3275], ["Zr", 0.8078, 0.8385, 0.8325], ["Ge", 0.5457, 0.4513, 0.5959], ["O", 0.8579, 0.1601, 0.6509], ["Ge", 0.3221, 0.0912, 0.7997], ["Ge", 0.0801, 0.396, 0.3489], ["O", 0.1592, 0.13, 0.3582], ["O", 0.9035, 0.6406, 0.4891], ["O", 0.6444, 0.4364, 0.4467], ["O", 0.6543, 0.723, 0.6709], ["O", 0.7381, 0.621, 0.8136], ["Ge", 0.7984, 0.5017, 0.8103], ["O", 0.6548, 0.4582, 0.2982], ["Zr", 0.3249, 0.3642, 0.7255], ["Ge", 0.5852, 0.2191, 0.7726], ["Ge", 0.9812, 0.0721, 0.348], ["Ge", 0.1731, 0.4965, 0.6712], ["O", 0.9547, 0.2167, 0.3423], ["O", 0.0304, 0.8942, 0.2098], ["O", 0.4664, 0.2287, 0.3787], ["O", 0.2663, 0.2113, 0.6743], ["O", 0.3759, 0.2202, 0.2689], ["O", 0.328, 0.7033, 0.3413], ["Ge", 0.0537, 0.7481, 0.4545], ["O", 0.7684, 0.3476, 0.3734], ["O", 0.9119, 0.5478, 0.8652], ["Zr", 0.2963, 0.0879, 0.3264], ["Ge", 0.0458, 0.2246, 0.538], ["O", 0.9318, 0.8068, 0.88], ["Ge", 0.9484, 0.9576, 0.4582], ["O", 0.3378, 0.6352, 0.5129], ["Ge", 0.2641, 0.2953, 0.8508], ["Ge", 0.7693, 0.1063, 0.5952], ["O", 0.8731, 0.1988, 0.5436], ["O", 0.3007, 0.1565, 0.8568], ["O", 0.4083, 0.4633, 0.8628], ["O", 0.3003, 0.6007, 0.8025], ["O", 0.4506, 0.5612, 0.3837], ["O", 0.9044, 0.6884, 0.6941], ["O", 0.5958, 0.8405, 0.357], ["O", 0.0322, 0.1158, 0.4889], ["O", 0.9091, 0.9514, 0.2998], ["Ge", 0.4608, 0.8758, 0.375], ["Ge", 0.4534, 0.5979, 0.8178], ["O", 0.5603, 0.1597, 0.3017], ["O", 0.5437, 0.4514, 0.2143], ["Ge", 0.5578, 0.2919, 0.2618], ["O", 0.166, 0.9628, 0.7747], ["Zr", 0.041, 0.893, 0.7143], ["O", 0.9411, 0.6768, 0.2966], ["Zr", 0.6526, 0.746, 0.4072], ["O", 0.8315, 0.2001, 0.9037], ["O", 0.1964, 0.7723, 0.4897], ["Ge", 0.0219, 0.1679, 0.6556], ["Ge", 0.6289, 0.5837, 0.2621], ["Zr", 0.499, 0.1427, 0.5441], ["O", 0.6586, 0.2825, 0.2136], ["O", 0.4978, 0.62, 0.2787], ["O", 0.4348, 0.2487, 0.7616], ["O", 0.7081, 0.9252, 0.5871], ["O", 0.1852, 0.39, 0.5208], ["O", 0.1055, 0.3175, 0.6944], ["O", 0.0215, 0.509, 0.3279], ["O", 0.7748, 0.7289, 0.2414], ["O", 0.8774, 0.9745, 0.4007], ["O", 0.5864, 0.0515, 0.3969], ["O", 0.3373, 0.539, 0.6934], ["Zr", 0.1121, 0.5634, 0.825], ["Zr", 0.8437, 0.55, 0.3559], ["O", 0.9611, 0.5599, 0.7738], ["O", 0.5973, 0.7562, 0.8353], ["O", 0.6528, 0.1753, 0.6013], ["O", 0.2245, 0.4272, 0.3101], ["O", 0.4568, 0.1558, 0.4753], ["O", 0.1396, 0.9132, 0.2969], ["O", 0.1243, 0.2561, 0.8911], ["Ge", 0.3149, 0.0962, 0.6477], ["O", 0.5466, 0.6109, 0.4691], ["O", 0.1849, 0.928, 0.663], ["O", 0.9817, 0.0145, 0.6848], ["O", 0.1562, 0.4428, 0.4087], ["O", 0.6564, 0.6359, 0.5768], ["O", 0.4616, 0.0549, 0.8004], ["Zr", 0.7044, 0.6469, 0.7308], ["O", 0.2145, 0.7171, 0.249], ["O", 0.8962, 0.0454, 0.8373], ["O", 0.0344, 0.6821, 0.3939], ["Ge", 0.6482, 0.2684, 0.6642], ["O", 0.0076, 0.3593, 0.826], ["O", 0.0807, 0.1684, 0.5946], ["O", 0.4298, 0.7878, 0.4354], ["O", 0.7875, 0.8108, 0.4758], ["Ge", 0.6123, 0.7547, 0.6122], ["O", 0.7557, 0.664, 0.3766], ["O", 0.1561, 0.4903, 0.6063], ["O", 0.0885, 0.5786, 0.696], ["O", 0.5003, 0.538, 0.7618], ["O", 0.0821, 0.9195, 0.4483], ["O", 0.4357, 0.6943, 0.6017], ["O", 0.3364, 0.3233, 0.4513], ["O", 0.5724, 0.3946, 0.6533], ["O", 0.4688, 0.9474, 0.5312], ["O", 0.3773, 0.4236, 0.5865], ["Ge", 0.3668, 0.804, 0.4942], ["Ge", 0.9061, 0.528, 0.7062], ["Zr", 0.3239, 0.4948, 0.451], ["O", 0.2178, 0.29, 0.7876], ["H", 0.4459, 0.4245, 0.2091], ["H", 0.6681, 0.3464, 0.1872], ["H", 0.9544, 0.8639, 0.186], ["H", 0.2159, 0.6778, 0.2173], ["H", 0.1421, 0.6866, 0.9129], ["H", 0.7933, 0.2568, 0.8909], ["H", 0.0064, 0.8823, 0.8988], ["H", 0.9246, 0.6374, 0.8783]]}, "definitions": "The barrier for holes is the channel's valence edge less the insulator's, and that for electrons is the insulator's conduction edge less the channel's. By our own rule, the glass's valence edge passes over one filled level for every 20 anions, which in oxides usually puts it 0.2 to 0.7 eV under the highest, and with nitrogen can put it further. Its conduction edge passes over up to as many empty levels that are spread over fewer than ten atoms.", "run_times": ["r²SCAN and HSE06 on the channel in our DFT code, 2 runs (3 to 12 atoms): 22 to 28 s each on 16 vCPUs (AMD EPYC, Intel Xeon).", "melt, quench and vibrations of the glass with PET-MAD, 6 runs (111 atoms): 2,036 to 2,471 s each on 4 vCPUs (AMD EPYC).", "r²SCAN relaxation of the glass in our DFT code, 6 runs (111 atoms): 193 to 718 s each on 16 vCPUs (AMD EPYC, Intel Xeon).", "levels of the glass in our DFT code, once with HSE06 and twice with dielectric-dependent PBE0, 6 runs (111 atoms): 294 to 1,999 s each on 16 vCPUs (AMD EPYC, Intel Xeon).", "melt and quench of the film with PET-MAD, 16 runs (132 atoms): 1,070 to 3,386 s each on 4 vCPUs (AMD EPYC, Intel Xeon).", "relaxation of the sheet on the film with PET-MAD and D3, 16 runs (168 atoms): 428 to 633 s each on 4 vCPUs (AMD EPYC).", "r²SCAN+rVV10 relaxation of the stack in our DFT code, 16 runs (168 atoms): 68 to 297 s each on 16 vCPUs (AMD EPYC, Intel Xeon)."]}